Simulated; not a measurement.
{"formula": "MgZn", "space_group": "Cmmm", "property": "plasma frequency and Fermi velocity", "method": {"name": "r²SCAN", "program": "The DFT code and BoltzTraP2 26.3.1", "known_error": "In our tests on 28 metals, its plasma frequencies missed the measured ones by 13% in the median and were mostly too high, most of all in the magnets Fe and FeSn, at 1.7 and 2.6 times the measured."}, "notes": ["BoltzTraP2 interpolated the bands from 3205 irreducible k-points. The sums over the Fermi surface are at 300 K, without spin–orbit coupling. The plasma frequency is Drude's, unscreened. All electrons are taken to have one mean free path λ, which isn't calculated. Correlations that make electrons heavier are left out."], "structure": {"cell": {"a": 6.447, "b": 7.063, "c": 3.061}, "sites": [["Mg", "4i", 0, 0.2163, 0], ["Zn", "4h", 0.295, 0, 0.5]], "relaxed_in": "r²SCAN", "starting_structure": "a calculated one from the Alexandria database"}, "values": {"plasma_frequency_eV": 7.72, "rms_fermi_velocity_1e5_m_per_s": 11.4, "resistivity_times_mean_free_path_1e-16_ohm_m2": 9.8, "lowest_plasma_frequency_eV": 7.1, "highest_plasma_frequency_eV": 8.12, "resistivity_times_mean_free_path_along_best_axis_1e-16_ohm_m2": 9.32, "resistivity_times_mean_free_path_along_worst_axis_1e-16_ohm_m2": 10.8}, "ground_state": {"method": "r²SCAN", "program": "dft", "energy_above_hull_meV_per_atom": 44, "magnetic_order": "none"}, "notes_on_the_results": {"notes": ["The plasma frequency is 8.12 eV along c, 7.92 along a and 7.10 along b, with a root mean square of 7.72. On their own k-mesh, these sums have 0.31 states per eV and atom at the Fermi level.", "The resistivity times λ is 9.32 × 10⁻¹⁶ Ω m² along a, 9.44 along c and 10.8 along b, with a harmonic mean of 9.80.", "The remaining notes are on the crystal's structure and ground state.", "Another structure of this formula, one built by analogy with a form of MgCo, in space group Fd-3m, lies 42 meV per atom below the crystal."]}, "run_times": {"this_property": ["r²SCAN single point with band energies, 5 runs (4 atoms, 640 k-points): from 10 s (bands at 456 k-points) to 16 s (bands at 320 k-points) on 4 vCPUs (Intel Xeon), summing to 67 s.", "r²SCAN single point with band energies, 3 runs (4 atoms, 640 k-points): from 7 s (bands at 1,603 k-points) to 8 s (bands at 1,602 k-points) on 16 vCPUs (Intel Xeon), summing to 23 s.", "BoltzTraP2, band interpolation and Boltzmann transport, 3 runs (4 atoms, 4 bands): from 9 s (176 irreducible k-points) to 15 s (1,187 irreducible k-points) on 4 vCPUs (Intel Xeon), summing to 34 s.", "BoltzTraP2, band interpolation and Boltzmann transport (4 atoms, 4 bands, 3,205 irreducible k-points): 26 s on 32 vCPUs (AMD EPYC).", "Together these used 27 vCPU-minutes."]}}